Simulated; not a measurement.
{"formula": "S5I2O18", "space_group": "C2/c", "property": "electric field gradients and quadrupole couplings", "method": {"name": "r²SCAN+rVV10", "program": "dft", "known_error": "In our tests on 74 crystals, 83 quadrupole couplings of various elements lay typically 10% from the measured ones, and within 25% four times in five, though small ones can be far off."}, "notes": ["The gradients are for atoms at rest. Vzz is the tensor's principal value of largest size. A coupling is the size of eQVzz/h, for the isotope's tabulated quadrupole moment Q (Stone, IAEA, INDC(NDS)-0833, 2021). A site's number counts its element's sites in the structure's order.", "Spin–orbit coupling is left out, which can move the gradients at and beside I. In our tests it moved some heavy elements' by next to nothing, and Bi's in Bi₂Se₃ by over half.", "The remaining notes are on the crystal's structure and ground state.", "The gap in r²SCAN+rVV10 is typically 20 to 30% too narrow, by our tests."], "values": {"sites": {"S1": {"Vzz_1e21_V_per_m2": -9.48, "asymmetry": 0.42, "isotope": "33S", "quadrupole_coupling_size_MHz": 15.9, "highest_NQR_line_MHz": 8.18}, "S2": {"Vzz_1e21_V_per_m2": 7.59, "asymmetry": 0.51, "isotope": "33S", "quadrupole_coupling_size_MHz": 12.7, "highest_NQR_line_MHz": 6.64}, "S3": {"Vzz_1e21_V_per_m2": -8.29, "asymmetry": 0.36, "isotope": "33S", "quadrupole_coupling_size_MHz": 13.9, "highest_NQR_line_MHz": 7.1}, "I": {"Vzz_1e21_V_per_m2": -211, "asymmetry": 0.13, "Vzz_axis": "at 86° to its shortest bond (to O)", "isotope": "127I", "quadrupole_coupling_size_MHz": 3512, "highest_NQR_line_MHz": 1050}, "O1": {"Vzz_1e21_V_per_m2": 11.6, "asymmetry": 0.08, "isotope": "17O", "quadrupole_coupling_size_MHz": 7.21, "highest_NQR_line_MHz": 2.16}, "O2": {"Vzz_1e21_V_per_m2": 17.0, "asymmetry": 0.76, "isotope": "17O", "quadrupole_coupling_size_MHz": 10.5, "highest_NQR_line_MHz": 2.89}, "O3": {"Vzz_1e21_V_per_m2": 11.9, "asymmetry": 0.19, "isotope": "17O", "quadrupole_coupling_size_MHz": 7.35, "highest_NQR_line_MHz": 2.19}, "O4": {"Vzz_1e21_V_per_m2": 13.3, "asymmetry": 0.18, "isotope": "17O", "quadrupole_coupling_size_MHz": 8.21, "highest_NQR_line_MHz": 2.45}, "O5": {"Vzz_1e21_V_per_m2": 13.3, "asymmetry": 0.39, "isotope": "17O", "quadrupole_coupling_size_MHz": 8.21, "highest_NQR_line_MHz": 2.4}, "O6": {"Vzz_1e21_V_per_m2": 16.6, "asymmetry": 0.71, "isotope": "17O", "quadrupole_coupling_size_MHz": 10.3, "highest_NQR_line_MHz": 2.85}, "O7": {"Vzz_1e21_V_per_m2": 11.8, "asymmetry": 0.13, "isotope": "17O", "quadrupole_coupling_size_MHz": 7.29, "highest_NQR_line_MHz": 2.18}, "O8": {"Vzz_1e21_V_per_m2": 16.5, "asymmetry": 0.74, "isotope": "17O", "quadrupole_coupling_size_MHz": 10.2, "highest_NQR_line_MHz": 2.83}, "O9": {"Vzz_1e21_V_per_m2": 11.9, "asymmetry": 0.19, "isotope": "17O", "quadrupole_coupling_size_MHz": 7.37, "highest_NQR_line_MHz": 2.19}}}, "structure": {"cell": {"a": 28.927, "b": 5.513, "c": 9.056, "beta": 103.72}, "sites": [["S", "4e", 0, 0.183, 0.25], ["S", "8f", 0.0821, 0.1098, 0.7781], ["S", "8f", 0.2098, 0.456, 0.8271], ["I", "8f", 0.1434, 0.2993, 0.5095], ["O", "8f", 0.0303, 0.3059, 0.373], ["O", "8f", 0.0303, 0.0042, 0.6756], ["O", "8f", 0.0757, 0.1774, 0.9238], ["O", "8f", 0.0897, 0.3062, 0.6789], ["O", "8f", 0.1148, 0.0956, 0.2785], ["O", "8f", 0.1767, 0.4656, 0.1681], ["O", "8f", 0.1913, 0.2422, 0.88], ["O", "8f", 0.2006, 0.3147, 0.4232], ["O", "8f", 0.2418, 0.0232, 0.1789]], "relaxed_in": "r²SCAN+rVV10", "starting_structure": "a calculated one from the Materials Project"}, "ground_state": {"method": "r²SCAN+rVV10", "program": "dft", "energy_above_hull_meV_per_atom": 0, "magnetic_order": "none"}, "notes_on_the_results": {"notes": ["Among the atoms of I, Vzz lies along 2 different directions.", "By Löwdin's projections, I's p orbital along the axis of Vzz holds 1.97 electrons, and the two across it 0.77 each on average. These counts move charge from anions to cations, so they compare only between sites with like neighbours, and to about 0.03 electron. In our tests such counts followed large changes of a gradient, but not always those of about 10%."]}, "run_times": {"this_property": ["r²SCAN+rVV10 single point with electric field gradients (50 atoms, 60 k-points): 35 s on 16 vCPUs (AMD EPYC).", "r²SCAN+rVV10 single point (50 atoms, 60 k-points): 44 s on 16 vCPUs (AMD EPYC).", "Together these used 21 vCPU-minutes."]}}